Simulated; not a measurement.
{"formula": "V12FeGa3", "space_group": "Pmmm", "property": "magnetic moments under pressure", "method": {"name": "r²SCAN, from cells of slightly less and more volume with the shape and atoms relaxed, at 0 K", "program": "dft", "known_error": "In our tests of r²SCAN on three strongly magnetic metals, the net moment's fall with pressure was within 12% of the measured one in two of them, but three times too small in YFe₂, and in 29 crystals whose d ln m/d ln V was 1 or more, another meta-GGA found no magnetic order in half, and typically differed by a factor of two in the rest."}, "notes": ["The remaining notes are on the crystal's structure and ground state.", "r²SCAN puts the magnetic metals Cr, Fe and Co too low in energy beside many of their compounds, so one that has been made can seem unstable, most of all where that element is among its competing phases.", "r²SCAN can give a metal moments that are too large, or that the real one lacks, and can choose the wrong order."], "caution": "Some of these results are doubtful; see the notes after them.", "values": {"log_moment_slope_with_log_volume": 7.83, "hydrostatic_bulk_modulus_GPa": 174}, "structure": {"cell": {"a": 4.703, "b": 4.739, "c": 9.469}, "sites": [["V", "2i", 0.2574, 0, 0], ["V", "2j", 0.2487, 0, 0.5], ["V", "2r", 0, 0.5, 0.1164], ["V", "2r", 0, 0.5, 0.3692], ["V", "4v", 0.5, 0.258, 0.2444], ["Fe", "1f", 0.5, 0.5, 0], ["Ga", "1h", 0.5, 0.5, 0.5], ["Ga", "2q", 0, 0, 0.2495]], "relaxed_in": "r²SCAN", "starting_structure": "a calculated one from the Alexandria database"}, "ground_state": {"method": "r²SCAN", "program": "dft", "energy_above_hull_meV_per_atom": 30, "magnetic_order": "ferrimagnetic"}, "notes_on_the_results": {"notes": ["With 2% less and more volume (steps of 0.02 in ln V), and the shape and atoms relaxed, in the same magnetic order, the pressure changes by +3.64 and −3.33 GPa, which is a bulk modulus of 174 GPa. Each 1% of volume changes a by 0.32%, b by 0.36% and c by 0.33%.", "The integral of the spin density's size, which is 0.36 μB per atom, changes by −15.64% when squeezed and by +15.67% when stretched, so d ln m/d ln V is 7.83. The net moment changes by −0.465 and +0.517 μB per formula unit.", "Its elastic constants didn't settle whether the structure is mechanically stable, and these results are for it with its symmetry kept."]}, "run_times": {"this_property": ["r²SCAN relaxation in a fixed cell, 6 runs (16 atoms, 448 k-points, spin-polarised): from 1.9 min (3 steps) to 3.5 min (5 steps) on 16 vCPUs (Intel Xeon), summing to 15 min."]}}